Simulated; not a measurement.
{"formula": "Pd2Au2In", "space_group": "C2/m", "property": "plasma frequency and Fermi velocity", "method": {"name": "r²SCAN", "program": "The DFT code and BoltzTraP2 26.3.1", "known_error": "In our tests on 28 metals, its plasma frequencies missed the measured ones by 13% in the median and were mostly too high, most of all in the magnets Fe and FeSn, at 1.7 and 2.6 times the measured."}, "notes": ["BoltzTraP2 interpolated the bands from 2576 irreducible k-points. The sums over the Fermi surface are at 300 K, without spin–orbit coupling. The plasma frequency is Drude's, unscreened. All electrons are taken to have one mean free path λ, which isn't calculated. Correlations that make electrons heavier are left out."], "values": {"plasma_frequency_eV": 6.72, "rms_fermi_velocity_1e5_m_per_s": 9.08, "resistivity_times_mean_free_path_1e-16_ohm_m2": 10.3, "lowest_plasma_frequency_eV": 6.42, "highest_plasma_frequency_eV": 7.08, "resistivity_times_mean_free_path_along_best_axis_1e-16_ohm_m2": 9.48, "resistivity_times_mean_free_path_along_worst_axis_1e-16_ohm_m2": 11.0}, "structure": {"cell": {"a": 9.053, "b": 4.075, "c": 9.14, "beta": 89.91}, "sites": [["Pd", "4i", 0.049, 0, 0.3492], ["Pd", "4i", 0.1487, 0, 0.0516], ["Au", "4i", 0.3515, 0, 0.4518], ["Au", "4i", 0.4477, 0, 0.1471], ["In", "4i", 0.2539, 0, 0.7574]], "relaxed_in": "r²SCAN", "starting_structure": "a calculated one from the Alexandria database"}, "ground_state": {"method": "r²SCAN", "program": "dft", "energy_above_hull_meV_per_atom": 60, "magnetic_order": "none"}, "notes_on_the_results": {"notes": ["The plasma frequency is 7.08 eV at 8° from the normal to the bc plane, 6.66 along b and 6.42 at 8° from c, with a root mean square of 6.72. On their own k-mesh, these sums have 0.35 states per eV and atom at the Fermi level.", "The resistivity times λ is 9.48 × 10⁻¹⁶ Ω m² at 13° from the normal to the bc plane, 10.5 along b and 11.0 at 13° from c, with a harmonic mean of 10.3."]}, "run_times": {"this_property": ["r²SCAN single point with band energies, 9 runs (10 atoms, 300 k-points): from 18 s (bands at 124 k-points) to 59 s (bands at 352 k-points) on 16 vCPUs, summing to 4.8 min.", "BoltzTraP2, band interpolation and Boltzmann transport, 4 runs (10 atoms): from 14 s (6 bands, 124 irreducible k-points) to 59 s (7 bands, 2,576 irreducible k-points) on 4 vCPUs (AMD EPYC), summing to 1.9 min.", "Together these used 85 vCPU-minutes."]}}